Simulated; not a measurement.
{"formula": "Cr2WF8", "space_group": "P-1", "property": "altermagnetism and spin splitting", "method": {"name": "r²SCAN+U (U = 1 eV on Cr and 3 eV on W)", "program": "dft", "known_error": "Its classing of a given order agreed with a second analysis for all 137 antiferromagnets in our tests, so it is as sure as the calculated order and structure."}, "notes": ["In the calculated order, spins are opposed in all of the Cr–Cr pairs at 3.18 Å and in none at 3.41 Å. The real crystal's pattern can be another.", "The values leave out spin–orbit coupling.", "The remaining notes are on the crystal's structure and ground state.", "The gap in r²SCAN+U may be too narrow, but a U on Mo or W can also open a gap in a crystal that is really a metal.", "The magnetic orders were compared without spin–orbit coupling, which is strong on W, and can change which is lowest.", "r²SCAN+U can choose the wrong magnetic order, or give one to a crystal that really has none."], "caution": "The crystal's structure or ground state is in some doubt; see the notes after the results.", "values": {"is_altermagnet": false, "largest_spin_moment_within_a_sphere_μB": 3.13}, "structure": {"cell": {"a": 4.01, "b": 5.866, "c": 6.536, "alpha": 68.66, "beta": 87.91, "gamma": 88.51}, "sites": [["Cr", "2i", 0.2386, 0.3516, 0.3919], ["W", "1a", 0, 0, 0], ["F", "2i", 0.2319, 0.1049, 0.6984], ["F", "2i", 0.2438, 0.6898, 0.1423], ["F", "2i", 0.2618, 0.6368, 0.6028], ["F", "2i", 0.2535, 0.1806, 0.1366]], "relaxed_in": "r²SCAN+U (U = 1 eV on Cr and 3 eV on W)", "starting_structure": "a calculated one from the Alexandria database"}, "ground_state": {"method": "r²SCAN+U", "program": "dft", "energy_above_hull_meV_per_atom": 191, "magnetic_order": "antiferromagnetic"}, "notes_on_the_results": {"notes": ["It isn't an altermagnet, since a translation takes one spin's atoms to the other's, which makes the two spins' bands the same at every k-point. None of the orders that were searched is one.", "The remaining notes are on the crystal's structure and ground state.", "The lowest calculated mixture of competing phases rests on the fitted energy of W, with which that metal's compounds are usually off by 0.1 eV for each of its atoms, and seldom by over 0.3. Alloys and other metal-rich compounds of W are left out in r²SCAN+U, and one of them might lower the mixture."]}}